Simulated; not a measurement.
{"formula": "CrV(P2O7)2", "space_group": "P1", "property": "band gap", "method": {"name": "HSE06, without phonons or spin–orbit coupling", "program": "dft", "known_error": "In our tests on 44 magnetic insulators of 3d metals, HSE06 missed the measured gap, mostly an edge of absorption, by 0.7 eV on average, and was usually too wide."}, "notes": ["The least direct gap is taken within one spin.", "HSE06 can hold up moments and open a false gap in a compound that is really a metal, as many with one d electron or a mixed valence are.", "Coordinates of k are in the reciprocal axes of the conventional cell.", "The remaining notes are on the crystal's structure and ground state.", "r²SCAN+U can choose the wrong magnetic order, or give one to a crystal that really has none."], "caution": "The crystal's structure or ground state is in some doubt; see the notes after the results.", "values": {"band_gap_eV": 1.55, "gap_type": "indirect", "valence_top_at": "zone-boundary point k = (0.5, 0.5, 0.5)", "conduction_bottom_at": "zone-boundary point k = (0, 0.5, 0)", "least_direct_gap_eV": 1.73, "least_direct_gap_at": "zone-boundary point k = (0.5, 0.5, 0.5)", "sizes_of_the_largest_moments_within_atomic_spheres_μB": {"Cr": 2.44}}, "structure": {"cell": {"a": 4.787, "b": 6.928, "c": 7.894, "alpha": 89.52, "beta": 89.23, "gamma": 74.33}, "sites": [["Cr", "1a", -0.0024, 0.0011, -0.0006], ["V", "1a", 0.4315, 0.5405, 0.499], ["P", "1a", 0.4549, 0.1591, 0.7631], ["P", "1a", 0.6053, 0.7672, 0.1798], ["P", "1a", 0.8252, 0.7747, 0.6876], ["P", "1a", 0.9846, 0.3787, 0.2605], ["O", "1a", 0.0726, 0.7141, 0.5577], ["O", "1a", 0.08, 0.1901, 0.1628], ["O", "1a", 0.1806, 0.1029, 0.8035], ["O", "1a", 0.2467, 0.4441, 0.3223], ["O", "1a", 0.3647, 0.8072, 0.0554], ["O", "1a", 0.3858, 0.3471, 0.6462], ["O", "1a", 0.4916, 0.7397, 0.3621], ["O", "1a", 0.6252, 0.6359, 0.6727], ["O", "1a", 0.6338, 0.1822, 0.9122], ["O", "1a", 0.6457, -0.0062, 0.6335], ["O", "1a", 0.783, 0.3733, 0.4145], ["O", "1a", 0.7905, 0.9099, 0.1873], ["O", "1a", 0.8054, 0.5463, 0.1368], ["O", "1a", 0.9288, 0.7804, 0.8645]], "relaxed_in": "r²SCAN+U (U = 1 eV on Cr and 1 eV on V)", "starting_structure": "a calculated one from the Materials Project"}, "ground_state": {"method": "r²SCAN+U", "program": "dft", "energy_above_hull_meV_per_atom": 27, "band_gap_eV": 0.49, "magnetic_order": "ferromagnetic", "kind_of_order_is_decided_in_this_method": false}, "notes_on_the_results": {"notes": ["Both edges belong to the majority spin.", "The remaining notes are on the crystal's structure and ground state.", "The magnetic order is undecided, since the lowest states are too close to rank with confidence.", "The gap depends on the order: in r²SCAN+U and on the same k-points, another state, with opposed spins and no net moment, has a gap that is 0.06 eV wider."]}, "run_times": {"this_property": ["HSE06 single point with band energies (20 atoms, 32 k-points, bands at 6 k-points, spin-polarised): 81 s on 16 vCPUs (AMD EPYC)."]}}